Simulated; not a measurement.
{"formula": "AgBi2SnS5", "space_group": "Cmc2_1", "property": "plasma frequency and Fermi velocity", "method": {"name": "r²SCAN+rVV10", "program": "The DFT code and BoltzTraP2 26.3.1", "known_error": "In our tests on 28 metals, its plasma frequencies missed the measured ones by 13% in the median and were mostly too high, most of all in the magnets Fe and FeSn, at 1.7 and 2.6 times the measured."}, "notes": ["BoltzTraP2 interpolated the bands from 1668 irreducible k-points. The sums over the Fermi surface are at 300 K, without spin–orbit coupling. The plasma frequency is Drude's, unscreened. All electrons are taken to have one mean free path λ, which isn't calculated. Correlations that make electrons heavier are left out.", "The remaining notes are on the crystal's structure and ground state.", "r²SCAN+rVV10 puts Cu's and Ag's filled d levels too high, so such a compound's gap is typically 0.6 to 1.1 eV too narrow, and can close."], "structure": {"cell": {"a": 3.863, "b": 16.663, "c": 13.317}, "sites": [["Ag", "4a", 0, 0.0553, 0], ["Bi", "4a", 0, 0.3672, 0.1877], ["Bi", "4a", 0, 0.4206, 0.7909], ["Sn", "4a", 0, 0.268, 0.4353], ["S", "4a", 0, 0.0021, 0.6684], ["S", "4a", 0, 0.1149, 0.4323], ["S", "4a", 0, 0.2154, 0.0606], ["S", "4a", 0, 0.2304, 0.7722], ["S", "4a", 0, 0.4343, 0.3748]], "relaxed_in": "r²SCAN+rVV10", "starting_structure": "a calculated one from the Alexandria database"}, "values": {"plasma_frequency_eV": 1.81, "rms_fermi_velocity_1e5_m_per_s": 3.38, "resistivity_times_mean_free_path_1e-16_ohm_m2": 52.6, "lowest_plasma_frequency_eV": 0.98, "highest_plasma_frequency_eV": 2.29, "resistivity_times_mean_free_path_along_best_axis_1e-16_ohm_m2": 30.9, "resistivity_times_mean_free_path_along_worst_axis_1e-16_ohm_m2": 167}, "ground_state": {"method": "r²SCAN+rVV10", "program": "dft", "energy_above_hull_meV_per_atom": 96, "magnetic_order": "none"}, "notes_on_the_results": {"notes": ["The plasma frequency is 2.29 eV along a, 1.89 along c and 0.98 along b, with a root mean square of 1.81. On their own k-mesh, these sums have 0.26 states per eV and atom at the Fermi level.", "The resistivity times λ is 30.9 × 10⁻¹⁶ Ω m² along a, 53.4 along c and 167 along b, with a harmonic mean of 52.6."]}, "run_times": {"this_property": ["r²SCAN+rVV10 single point with band energies, 10 runs (18 atoms, 120 k-points): from 26 s (bands at 48 k-points) to 1.9 min (bands at 834 k-points) on 16 vCPUs (AMD EPYC), summing to 13 min.", "BoltzTraP2, band interpolation and Boltzmann transport, 5 runs (18 atoms, 3 bands): from 2 s (48 irreducible k-points) to 12 s (1,668 irreducible k-points) on 4 vCPUs (AMD EPYC), summing to 23 s.", "Together these used 3.4 vCPU-hours."]}}